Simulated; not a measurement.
{"series": "β-Hydride elimination from OEt in M(OMe)3(OEt), in the gas", "what_changes": "the central atom, M", "about": "These values are gathered from the members' own records, and the series may have further members that aren't given here. A pair of members is compared in the methods that have both. The methods disagree on it if two put it in opposite orders, each by more than any stated margin, and it's otherwise too close to tell if one is within that margin. Signs are counted likewise. A percentage is null where the mean size is within the margin. Agreement between methods doesn't show that they're right.", "quantities": [{"quantity": "the reaction's enthalpy at 298 K, in kJ/mol", "methods_and_checks": ["Single points, in Gaussian bases, on PBE0-D3(BJ) structures, with shared vibrational and spin–orbit terms. CCSD(T) is in a triple-zeta basis, with MP2's correction to quadruple zeta. A member may never have been made. The check that follows covers only the members that are marked as within it. On 16 measured enthalpies of reductive elimination (of H2, CH4, SiH4 or a halogen, mostly from groups 13 and 14), ωB97M-V is off by a mean of 11 kJ/mol (3.7%), and passes the marks that were set beforehand."], "members": [{"member": "Ti(OMe)3(OEt)", "ωB97M-V": 202.8, "PBE0-D3(BJ)": 216.3, "r²SCAN-D4": 220.5, "ωB97M(2)": 209.6, "CCSD(T)": 212.0}, {"member": "Zr(OMe)3(OEt)", "ωB97M-V": 225.4, "PBE0-D3(BJ)": 233.0, "r²SCAN-D4": 231.0, "ωB97M(2)": 228.2, "CCSD(T)": 230.1}, {"member": "Hf(OMe)3(OEt)", "ωB97M-V": 218.9, "PBE0-D3(BJ)": 226.1, "r²SCAN-D4": 225.5, "ωB97M(2)": 221.9, "CCSD(T)": 231.2}, {"member": "Si(OMe)3(OEt)", "ωB97M-V": 184.8, "PBE0-D3(BJ)": 185.7, "r²SCAN-D4": 185.3, "ωB97M(2)": 181.4, "CCSD(T)": 185.9}], "agreement": {"margin": 4.0, "all methods": {"on_each_member's_sign": {"agree": 4, "disagree": 0}, "on_each_pair's_order": {"agree": 5, "disagree": 0, "too_close_to_tell": 1}}, "PBE0-D3(BJ) against ωB97M-V": {"on_each_member's_sign": {"agree": 4, "disagree": 0}, "on_each_pair's_order": {"agree": 6, "disagree": 0}, "mean_difference": 7.3, "mean_absolute_difference_as_percent_of_the_mean_size": 3.5, "mean_absolute_difference_in_changes_between_members_as_percent_of_their_mean_size": 27.7}, "r²SCAN-D4 against ωB97M-V": {"on_each_member's_sign": {"agree": 4, "disagree": 0}, "on_each_pair's_order": {"agree": 6, "disagree": 0}, "mean_difference": 7.6, "mean_absolute_difference_as_percent_of_the_mean_size": 3.7, "mean_absolute_difference_in_changes_between_members_as_percent_of_their_mean_size": 38.1}, "ωB97M(2) against ωB97M-V": {"on_each_member's_sign": {"agree": 4, "disagree": 0}, "on_each_pair's_order": {"agree": 6, "disagree": 0}, "mean_difference": 2.3, "mean_absolute_difference_as_percent_of_the_mean_size": 1.9, "mean_absolute_difference_in_changes_between_members_as_percent_of_their_mean_size": 22.3}, "CCSD(T) against ωB97M-V": {"on_each_member's_sign": {"agree": 4, "disagree": 0}, "on_each_pair's_order": {"agree": 5, "disagree": 0, "too_close_to_tell": 1}, "mean_difference": 6.82, "mean_absolute_difference_as_percent_of_the_mean_size": 3.3, "mean_absolute_difference_in_changes_between_members_as_percent_of_their_mean_size": 27.6}}}, {"quantity": "the saddle point's enthalpy over the separate reactants at 298 K, in kJ/mol", "methods_and_checks": ["Single points, in Gaussian bases, on PBE0-D3(BJ) structures, with shared vibrational and spin–orbit terms. CCSD(T) is in a triple-zeta basis, with MP2's correction to quadruple zeta. A member may never have been made. The check that follows covers only the members that are marked as within it. A check on 9 measured activation energies (of β-hydride elimination from alkyls of B, Al and Ga, and of the decay of SiH4, Si2H6 and GeH4) missed its marks, as only 5 gave a saddle in PBE0. With ωB97M-V added for such saddles, 9 of the same cases give one, and ωB97M-V is off by a mean of 10 kJ/mol (6.3%), and most on Si2H6, whose saddle lies under its products. Its changes between like molecules are 83% off, and too few are clear for a verdict."], "members": [{"member": "Ti(OMe)3(OEt)", "note": "In enthalpy the saddle lies below the separate products, so parting those takes more than this barrier.", "ωB97M-V": 198.2, "PBE0-D3(BJ)": 208.7, "r²SCAN-D4": 203.3, "ωB97M(2)": 203.2, "CCSD(T)": 204.4}, {"member": "Zr(OMe)3(OEt)", "note": "PBE0-D3(BJ) gave no saddle here that could be followed down to both sides, so for this barrier the structures and vibrations of the saddle and the reactants are ωB97M-V's. In enthalpy the saddle lies below the separate products, so parting those takes more than this barrier.", "ωB97M-V": 197.8, "PBE0-D3(BJ)": 204.8, "r²SCAN-D4": 194.2, "ωB97M(2)": 202.6, "CCSD(T)": 204.7}, {"member": "Hf(OMe)3(OEt)", "note": "PBE0-D3(BJ) gave no saddle here that could be followed down to both sides, so for this barrier the structures and vibrations of the saddle and the reactants are ωB97M-V's. In enthalpy the saddle lies below the separate products, so parting those takes more than this barrier.", "ωB97M-V": 196.4, "PBE0-D3(BJ)": 202.7, "r²SCAN-D4": 193.9, "ωB97M(2)": 200.3, "CCSD(T)": 210.3}, {"member": "Si(OMe)3(OEt)", "ωB97M-V": 302.0, "PBE0-D3(BJ)": 292.5, "r²SCAN-D4": 286.0, "ωB97M(2)": 305.0, "CCSD(T)": 310.0}], "agreement": {"margin": 4.0, "all methods": {"on_each_member's_sign": {"agree": 4, "disagree": 0}, "on_each_pair's_order": {"agree": 3, "disagree": 1, "too_close_to_tell": 2}}, "PBE0-D3(BJ) against ωB97M-V": {"on_each_member's_sign": {"agree": 4, "disagree": 0}, "on_each_pair's_order": {"agree": 3, "disagree": 0, "too_close_to_tell": 3}, "mean_difference": 3.57, "mean_absolute_difference_as_percent_of_the_mean_size": 3.7, "mean_absolute_difference_in_changes_between_members_as_percent_of_their_mean_size": 19.1}, "r²SCAN-D4 against ωB97M-V": {"on_each_member's_sign": {"agree": 4, "disagree": 0}, "on_each_pair's_order": {"agree": 3, "disagree": 0, "too_close_to_tell": 3}, "mean_difference": -4.25, "mean_absolute_difference_as_percent_of_the_mean_size": 3.0, "mean_absolute_difference_in_changes_between_members_as_percent_of_their_mean_size": 20.3}, "ωB97M(2) against ωB97M-V": {"on_each_member's_sign": {"agree": 4, "disagree": 0}, "on_each_pair's_order": {"agree": 3, "disagree": 0, "too_close_to_tell": 3}, "mean_difference": 4.17, "mean_absolute_difference_as_percent_of_the_mean_size": 1.9, "mean_absolute_difference_in_changes_between_members_as_percent_of_their_mean_size": 2.2}, "CCSD(T) against ωB97M-V": {"on_each_member's_sign": {"agree": 4, "disagree": 0}, "on_each_pair's_order": {"agree": 3, "disagree": 0, "too_close_to_tell": 3}, "mean_difference": 8.75, "mean_absolute_difference_as_percent_of_the_mean_size": 3.9, "mean_absolute_difference_in_changes_between_members_as_percent_of_their_mean_size": 7.6}}}]}